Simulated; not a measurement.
{"formula": "BaNd2ZnO5", "space_group": "I4/mcm", "property": "relaxed structure and ground state", "method": {"name": "r²SCAN+D4", "program": "our DFT code", "in_general": "The crystal is relaxed with density functional theory in our DFT code, a plane-wave PAW code, using r²SCAN+D4, with spin. That is r²SCAN, a meta-GGA functional, with the D4 correction for dispersion forces. DFT starts from a learned potential's guess (PET-MAD or PET-OMat) where that lies near the starting structure, and from the starting structure too where the guess goes far. A few collinear magnetic orders are tried wherever a moment survives, and the relaxation keeps the starting symmetry unless such an order lowers it. All this is at 0 K, for perfectly ordered crystals, without zero-point energy, spin–orbit coupling or a Hubbard U. D4 adds an attraction between pairs of atoms, whose strength goes by their elements, their numbers of neighbours and their estimated charges, and a term for triples. For many elements the pairs' strength can change abruptly with the number of neighbours, which put steps of up to 40 meV per atom in the energies of their measured crystals as we scaled the cells. Such steps turned up with Be, Na, Mg, K, Ca, Cr, Mn, Fe, Co, Ni, Rb, Sr, Tc, Ru, Pd, In, Sn, Cs, Ba, Eu, Re, Os, Tl and Pb, though seldom with some of them. Smaller ones, of up to about 7 meV per atom, also turned up with some of the other elements, most often Mo and W.", "caveats": ["Holding 4f in the core leaves false steps in formation energy. Beyond La's own error against measurement, our sesquioxides in plain r²SCAN are bound too weakly by 0.4 eV for each Pr, 0.25 for Nd and 0.1 for Sm, and too strongly by up to 0.1 for Tb to Er and 0.2 for Tm.", "The steps are smaller in alloys. The energy above competing phases mostly cancels these steps. A frozen 4f shell overstates the lanthanides' contraction. In our r²SCAN tests against measured cells, insulators' volumes were typically 2% too large with Pr or Nd and 1 to 2% too small with Dy to Tm, against 0.5% too large with Y, La or Lu.", "Our PAW files hold the 4f electrons of Nd in the core, as those of a trivalent ion, so its 4f moments and levels are left out unless a method treats that shell by name."]}, "notes": ["Nd is calculated as trivalent, with its 4f electrons held in the core, so their moment and levels are left out. Its PAW file is pslibrary's, regenerated by Quantum ESPRESSO 7.5's atomic code with an added f projector that was set by agreement with VASP.", "Holding 4f in the core leaves false steps in formation energy. Beyond La's own error against measurement, our sesquioxides in plain r²SCAN are bound too weakly by 0.4 eV for each Pr, 0.25 for Nd and 0.1 for Sm, and too strongly by up to 0.1 for Tb to Er and 0.2 for Tm. Gd's and Lu's, with 4f in the valence, are 0.15 and 0.2 too weak on that scale. The steps are smaller in alloys. The energy above competing phases mostly cancels these steps. A frozen 4f shell overstates the lanthanides' contraction. In our r²SCAN tests against measured cells, insulators' volumes were typically 2% too large with Pr or Nd and 1 to 2% too small with Dy to Tm, against 0.5% too large with Y, La or Lu.", "The dispersion term of r²SCAN+D4 can change abruptly with an atom's number of neighbours. As we scaled measured crystals' cells, this put steps of up to 10 meV per atom in the energies of some with Ba. We didn't check this crystal or its elements' references for such a step. One could make its cell and energy wrong."], "structure": {"cell": {"a": 6.755, "c": 11.532}, "sites": [["Ba", "4a", 0, 0, 0.25], ["Nd", "8h", 0.1723, 0.6723, 0], ["Zn", "4b", 0, 0.5, 0.25], ["O", "4c", 0, 0, 0], ["O", "16l", 0.1444, 0.6444, 0.3686]], "relaxed_in": "r²SCAN+D4", "starting_structure": "a measured one from the Crystallography Open Database", "before_relaxation": {"space_group": "I4/mcm", "cell": {"a": 6.775, "c": 11.548}, "sites": [["Ba", "4a", 0, 0, 0.25], ["Nd", "8h", 0.174, 0.674, 0], ["Zn", "4b", 0, 0.5, 0.25], ["O", "4c", 0, 0, 0], ["O", "16l", 0.146, 0.646, 0.369]]}}, "values": {"volume_Å3_per_atom": 14.62, "density_g_per_cm3": 7.21, "formation_energy_eV_per_atom": -3.09, "band_gap_eV": 3.49, "least_direct_gap_eV": 3.73, "magnetic_order_without_4f_moments": "none"}, "measured": ["Measured at an unlisted temperature: a = 6.775 Å and c = 11.548 Å (Müller-Buschbaum and Sonne, Journal of the Less Common Metals, 1990; COD 2002509). The relaxed volume is 0.7% smaller. In the measured cell, the relaxed fractional coordinates put every atom within 0.02 Å of its measured place."], "notes_on_the_results": {"notes": ["Relaxed BaNd₂ZnO₅: space group I4/mcm, 18 atoms in the primitive cell, 14.62 Å³ per atom, 7.21 g/cm³", "Neighbours: Ba has 10 O (2 at 2.88 and 8 at 2.93 Å). Nd has 8 O (2 at 2.32, 2 at 2.50 and 4 at 2.63 Å). Zn has 4 O at 1.94 Å [ZnO₄ tetrahedron, angles 90 to 120°]. O1 has 4 Nd at 2.50 Å and 2 Ba at 2.88 Å. O2 has 1 Zn at 1.94 Å, 3 Nd (1 at 2.32 and 2 at 2.63 Å) and 2 Ba at 2.93 Å. The shortest Nd–Nd distance is 3.29 Å, Nd–Zn 3.32 Å, Ba–Zn 3.38 Å and Ba–Nd 3.82 Å.", "Formation energy: −3.090 eV per atom, from bcc Ba (space group Im-3m), double hcp Nd (space group P6_3/mmc), hcp Zn (space group P6_3/mmc) and O₂ molecules.", "Magnetism: no moments survive from a start with parallel spins. Nd's 4f moment is left out, since its 4f electrons are held in the core.", "Band gap (r²SCAN+D4): 3.49 eV, indirect, from Γ to the zone-boundary point k = (0, 0, 1). The least direct gap is 3.73 eV, at the zone-boundary point k = (0, 0, 1). Here k is in the reciprocal axes of the conventional cell."]}, "run_times": {"this_calculation": ["The learned potential PET-OMat, first guess at the structure, which DFT may not use (18 atoms): 9 s on 4 vCPUs (AMD EPYC).", "Our DFT code, r²SCAN+D4 single point, 2 runs (18 atoms): 9 s (32 k-points, spin-polarised) and 9 s (144 k-points) on 4 vCPUs (AMD EPYC).", "Our DFT code, r²SCAN+D4 relaxation (18 atoms, 32 k-points, 6 steps): 11 s on 4 vCPUs (AMD EPYC).", "Our DFT code, r²SCAN+D4 single point with band energies, 2 runs (18 atoms, 32 k-points): 7 s (bands at 7 k-points) and 14 s (bands at 42 k-points) on 4 vCPUs (AMD EPYC).", "Together these used 3.9 vCPU-minutes."]}}